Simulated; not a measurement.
{"material": "amorphous Ta₀.₈Zr₀.₂O₂.₄ on 4H-SiC", "family": "amorphous insulators on GaN and silicon carbide", "design": {"channel": "4H-SiC", "host": "Ta", "guest": "Zr", "share": 0.2, "nitrogen": 0}, "what": "one periodic stack of amorphous Ta₀.₈Zr₀.₂O₂.₄ and 4H-SiC(0001), with two interfaces", "formula": "Ta20Zr5C120H24O72Si120", "method": "Quenched from the melt with the learned potential PET-MAD, and partly relaxed in r²SCAN with the channel's inner planes held. The barriers use this stack's line-up, HSE06 edges for the channel, and dielectric-dependent PBE0 edges for the vibrating glass. The channel is two mirrored halves, whose backs are capped with hydrogen and face each other across a gap.", "check_against_measurements": {"summary": "Barriers for holes were compared with 18 photoemission values from three groups, mostly of simple oxides on GaN. A change of insulator within one group's values was 0.63 eV off, against 1.03 eV for predicting no change, but among the metal oxides alone it was hardly better than predicting no change. Barriers for electrons failed the same check (1.6 eV off, no better than no change), and oxynitrides, the interface's own dipole and the other properties are unchecked.", "properties": {"barrier for holes": {"bar": "missed, with an error in a change of 0.63 eV, where 0.5 was allowed and predicting no change gives 1.03", "least_change_taken_as_resolved": "0.65 eV"}}, "failed": {"barrier for electrons": "an error in a change of 1.63 eV, against a bar of 0.50 and 1.60 for predicting no change"}}, "known_limit": "Against 12 measured cases on GaN and SiC, ten of this method's conduction edges were within about 0.8 eV, as often high as low. MgO's was about 3 eV too low, and that of an oxide of Al and Ti 1.5 eV too high. So a change in the barrier for electrons between insulators was no better than predicting none.", "caveats": ["By our own rule, a cell is partly crystallised if its cations' strongest Bragg peak is over half a perfect crystal's. Glassy ones have 0.15 to 0.4 of it, and some lie between.", "The hybrid's gaps of these glasses can miss those of real films by about 2 eV either way. Silica's is 9.9 eV against a measured 8.9 (Afanas'ev and Stesmans, 2000), and MgO's barriers on GaN are 2.3 eV for holes and 0.1 for electrons, against a measured 1.2 and 2.8 (Supardan and colleagues, 2019)."], "quench_ps": 14.1, "partly_crystallised": false, "strongest_bragg_peak_of_the_cations": 0.298, "barriers_ev": {"electrons": 0.885, "holes": 1.54}, "r2scan_gap_at_one_k_point_ev": 1.648, "largest_force_left_ev_angstrom": 0.051, "structure_from_learned_potential": {"lattice_angstrom": [[9.228, 5.328, 0.0], [-9.228, 5.328, 0.0], [0.0, 0.0, 44.062]], "sites_fractional": [["Si", 0.0008, 0.5039, 0.6209], ["Si", 0.1662, 0.8343, 0.6222], ["Si", 0.9999, 0.0005, 0.6224], ["Si", 0.1687, 0.3385, 0.6223], ["Si", 0.3348, 0.6676, 0.6218], ["Si", 0.3335, 0.1691, 0.6238], ["Si", 0.5022, 0.5045, 0.6217], ["Si", 0.6696, 0.8343, 0.6223], ["Si", 0.5026, 0.0036, 0.6226], ["Si", 0.6696, 0.3354, 0.6207], ["Si", 0.8348, 0.6693, 0.6204], ["Si", 0.8307, 0.1672, 0.6233], ["C", 0.1689, 0.6692, 0.6077], ["C", 0.3344, 0.0023, 0.609], ["C", 0.1671, 0.169, 0.6089], ["C", 0.3353, 0.502, 0.6071], ["C", 0.5023, 0.8358, 0.6087], ["C", 0.5006, 0.3352, 0.6087], ["C", 0.6682, 0.6686, 0.607], ["C", 0.834, 0.0025, 0.6085], ["C", 0.6671, 0.1681, 0.6072], ["C", 0.834, 0.5026, 0.6066], ["C", 0.0009, 0.8352, 0.6071], ["C", 0.9991, 0.3341, 0.6087], ["Si", 0.1671, 0.6672, 0.5649], ["Si", 0.3335, 0.0006, 0.5655], ["Si", 0.1668, 0.167, 0.5655], ["Si", 0.3336, 0.5002, 0.5647], ["Si", 0.5005, 0.8339, 0.5653], ["Si", 0.4996, 0.3334, 0.5652], ["Si", 0.6668, 0.667, 0.5645], ["Si", 0.8334, 0.0005, 0.5653], ["Si", 0.6667, 0.1667, 0.5648], ["Si", 0.8334, 0.5004, 0.5643], ["Si", 0.0001, 0.8337, 0.5647], ["Si", 0.9995, 0.333, 0.5653], ["C", 0.1667, 0.5, 0.5506], ["C", 0.3333, 0.8333, 0.5506], ["C", 0.1667, 1.0, 0.5506], ["C", 0.3333, 0.3333, 0.5506], ["C", 0.5, 0.6667, 0.5506], ["C", 0.5, 0.1667, 0.5506], ["C", 0.6667, 0.5, 0.5506], ["C", 0.8333, 0.8333, 0.5506], ["C", 0.6667, 1.0, 0.5506], ["C", 0.8333, 0.3333, 0.5506], ["C", 0.0, 0.6667, 0.5506], ["C", 0.0, 0.1667, 0.5506], ["Si", 0.1667, 0.5, 0.5077], ["Si", 0.3333, 0.8333, 0.5077], ["Si", 0.1667, 1.0, 0.5077], ["Si", 0.3333, 0.3333, 0.5077], ["Si", 0.5, 0.6667, 0.5077], ["Si", 0.5, 0.1667, 0.5077], ["Si", 0.6667, 0.5, 0.5077], ["Si", 0.8333, 0.8333, 0.5077], ["Si", 0.6667, 1.0, 0.5077], ["Si", 0.8333, 0.3333, 0.5077], ["Si", 0.0, 0.6667, 0.5077], ["Si", 0.0, 0.1667, 0.5077], ["C", 0.1667, 0.6667, 0.4933], ["C", 0.3333, 0.0, 0.4933], ["C", 0.1667, 0.1667, 0.4933], ["C", 0.3333, 0.5, 0.4933], ["C", 0.5, 0.8333, 0.4933], ["C", 0.5, 0.3333, 0.4933], ["C", 0.6667, 0.6667, 0.4933], ["C", 0.8333, 0.0, 0.4933], ["C", 0.6667, 0.1667, 0.4933], ["C", 0.8333, 0.5, 0.4933], ["C", 0.0, 0.8333, 0.4933], ["C", 0.0, 0.3333, 0.4933], ["Si", 0.1667, 0.6667, 0.4505], ["Si", 0.3333, 0.0, 0.4505], ["Si", 0.1667, 0.1667, 0.4505], ["Si", 0.3333, 0.5, 0.4505], ["Si", 0.5, 0.8333, 0.4505], ["Si", 0.5, 0.3333, 0.4505], ["Si", 0.6667, 0.6667, 0.4505], ["Si", 0.8333, 0.0, 0.4505], ["Si", 0.6667, 0.1667, 0.4505], ["Si", 0.8333, 0.5, 0.4505], ["Si", 0.0, 0.8333, 0.4505], ["Si", 0.0, 0.3333, 0.4505], ["C", 1.0, 0.5, 0.4364], ["C", 0.1667, 0.8333, 0.4364], ["C", 0.0, 0.0, 0.4364], ["C", 0.1667, 0.3333, 0.4364], ["C", 0.3333, 0.6667, 0.4364], ["C", 0.3333, 0.1667, 0.4364], ["C", 0.5, 0.5, 0.4364], ["C", 0.6667, 0.8333, 0.4364], ["C", 0.5, 1.0, 0.4364], ["C", 0.6667, 0.3333, 0.4364], ["C", 0.8333, 0.6667, 0.4364], ["C", 0.8333, 0.1667, 0.4364], ["Si", 1.0, 0.5, 0.3934], ["Si", 0.1667, 0.8333, 0.3934], ["Si", 0.0, 0.0, 0.3934], ["Si", 0.1667, 0.3333, 0.3934], ["Si", 0.3333, 0.6667, 0.3934], ["Si", 0.3333, 0.1667, 0.3934], ["Si", 0.5, 0.5, 0.3934], ["Si", 0.6667, 0.8333, 0.3934], ["Si", 0.5, 1.0, 0.3934], ["Si", 0.6667, 0.3333, 0.3934], ["Si", 0.8333, 0.6667, 0.3934], ["Si", 0.8333, 0.1667, 0.3934], ["C", 0.1667, 0.6667, 0.3791], ["C", 0.3333, 0.0, 0.3791], ["C", 0.1667, 0.1667, 0.3791], ["C", 0.3333, 0.5, 0.3791], ["C", 0.5, 0.8333, 0.3791], ["C", 0.5, 0.3333, 0.3791], ["C", 0.6667, 0.6667, 0.3791], ["C", 0.8333, 0.0, 0.3791], ["C", 0.6667, 0.1667, 0.3791], ["C", 0.8333, 0.5, 0.3791], ["C", 0.0, 0.8333, 0.3791], ["C", 0.0, 0.3333, 0.3791], ["H", 0.1667, 0.6667, 0.3548], ["H", 0.3333, 0.0, 0.3548], ["H", 0.1667, 0.1667, 0.3548], ["H", 0.3333, 0.5, 0.3548], ["H", 0.5, 0.8333, 0.3548], ["H", 0.5, 0.3333, 0.3548], ["H", 0.6667, 0.6667, 0.3548], ["H", 0.8333, 0.0, 0.3548], ["H", 0.6667, 0.1667, 0.3548], ["H", 0.8333, 0.5, 0.3548], ["H", 0.0, 0.8333, 0.3548], ["H", 0.0, 0.3333, 0.3548], ["Si", 0.9973, 0.5005, 0.9999], ["Si", 0.1648, 0.8399, 0.0003], ["Si", 0.996, 0.003, 0.001], ["Si", 0.1649, 0.3316, 0.0007], ["Si", 0.3227, 0.6613, 0.9966], ["Si", 0.3294, 0.1657, 0.0006], ["Si", 0.4995, 0.503, 0.0071], ["Si", 0.6668, 0.8441, 0.9984], ["Si", 0.4942, 0.003, 0.9988], ["Si", 0.6658, 0.3392, 0.9978], ["Si", 0.8404, 0.6745, 0.0001], ["Si", 0.8321, 0.1701, 0.0027], ["C", 0.1634, 0.6693, 0.0132], ["C", 0.3316, 0.0022, 0.0154], ["C", 0.1648, 0.1677, 0.0147], ["C", 0.3315, 0.5013, 0.0141], ["C", 0.4938, 0.8319, 0.0116], ["C", 0.4987, 0.3351, 0.014], ["C", 0.6678, 0.6727, 0.0121], ["C", 0.8305, 0.002, 0.0158], ["C", 0.6628, 0.1706, 0.0135], ["C", 0.8319, 0.5025, 0.0135], ["C", 0.0003, 0.8392, 0.0158], ["C", 0.0015, 0.3372, 0.0152], ["Si", 0.1664, 0.6676, 0.0565], ["Si", 0.3328, 0.9999, 0.0574], ["Si", 0.1659, 0.1662, 0.0574], ["Si", 0.3326, 0.5004, 0.0577], ["Si", 0.4984, 0.8333, 0.0558], ["Si", 0.4999, 0.3329, 0.0576], ["Si", 0.6676, 0.6686, 0.0572], ["Si", 0.8327, 0.0, 0.0577], ["Si", 0.6656, 0.1674, 0.0567], ["Si", 0.8335, 0.5001, 0.0567], ["Si", 0.0007, 0.8345, 0.0576], ["Si", 0.0003, 0.334, 0.0575], ["C", 0.1667, 0.5, 0.0713], ["C", 0.3333, 0.8333, 0.0713], ["C", 0.1667, 1.0, 0.0713], ["C", 0.3333, 0.3333, 0.0713], ["C", 0.5, 0.6667, 0.0713], ["C", 0.5, 0.1667, 0.0713], ["C", 0.6667, 0.5, 0.0713], ["C", 0.8333, 0.8333, 0.0713], ["C", 0.6667, 1.0, 0.0713], ["C", 0.8333, 0.3333, 0.0713], ["C", 0.0, 0.6667, 0.0713], ["C", 0.0, 0.1667, 0.0713], ["Si", 0.1667, 0.5, 0.1143], ["Si", 0.3333, 0.8333, 0.1143], ["Si", 0.1667, 1.0, 0.1143], ["Si", 0.3333, 0.3333, 0.1143], ["Si", 0.5, 0.6667, 0.1143], ["Si", 0.5, 0.1667, 0.1143], ["Si", 0.6667, 0.5, 0.1143], ["Si", 0.8333, 0.8333, 0.1143], ["Si", 0.6667, 1.0, 0.1143], ["Si", 0.8333, 0.3333, 0.1143], ["Si", 0.0, 0.6667, 0.1143], ["Si", 0.0, 0.1667, 0.1143], ["C", 0.1667, 0.6667, 0.1286], ["C", 0.3333, 0.0, 0.1286], ["C", 0.1667, 0.1667, 0.1286], ["C", 0.3333, 0.5, 0.1286], ["C", 0.5, 0.8333, 0.1286], ["C", 0.5, 0.3333, 0.1286], ["C", 0.6667, 0.6667, 0.1286], ["C", 0.8333, 0.0, 0.1286], ["C", 0.6667, 0.1667, 0.1286], ["C", 0.8333, 0.5, 0.1286], ["C", 0.0, 0.8333, 0.1286], ["C", 0.0, 0.3333, 0.1286], ["Si", 0.1667, 0.6667, 0.1714], ["Si", 0.3333, 0.0, 0.1714], ["Si", 0.1667, 0.1667, 0.1714], ["Si", 0.3333, 0.5, 0.1714], ["Si", 0.5, 0.8333, 0.1714], ["Si", 0.5, 0.3333, 0.1714], ["Si", 0.6667, 0.6667, 0.1714], ["Si", 0.8333, 0.0, 0.1714], ["Si", 0.6667, 0.1667, 0.1714], ["Si", 0.8333, 0.5, 0.1714], ["Si", 0.0, 0.8333, 0.1714], ["Si", 0.0, 0.3333, 0.1714], ["C", 1.0, 0.5, 0.1856], ["C", 0.1667, 0.8333, 0.1856], ["C", 0.0, 0.0, 0.1856], ["C", 0.1667, 0.3333, 0.1856], ["C", 0.3333, 0.6667, 0.1856], ["C", 0.3333, 0.1667, 0.1856], ["C", 0.5, 0.5, 0.1856], ["C", 0.6667, 0.8333, 0.1856], ["C", 0.5, 1.0, 0.1856], ["C", 0.6667, 0.3333, 0.1856], ["C", 0.8333, 0.6667, 0.1856], ["C", 0.8333, 0.1667, 0.1856], ["Si", 1.0, 0.5, 0.2286], ["Si", 0.1667, 0.8333, 0.2286], ["Si", 0.0, 0.0, 0.2286], ["Si", 0.1667, 0.3333, 0.2286], ["Si", 0.3333, 0.6667, 0.2286], ["Si", 0.3333, 0.1667, 0.2286], ["Si", 0.5, 0.5, 0.2286], ["Si", 0.6667, 0.8333, 0.2286], ["Si", 0.5, 1.0, 0.2286], ["Si", 0.6667, 0.3333, 0.2286], ["Si", 0.8333, 0.6667, 0.2286], ["Si", 0.8333, 0.1667, 0.2286], ["C", 0.1667, 0.6667, 0.2429], ["C", 0.3333, 0.0, 0.2429], ["C", 0.1667, 0.1667, 0.2429], ["C", 0.3333, 0.5, 0.2429], ["C", 0.5, 0.8333, 0.2429], ["C", 0.5, 0.3333, 0.2429], ["C", 0.6667, 0.6667, 0.2429], ["C", 0.8333, 0.0, 0.2429], ["C", 0.6667, 0.1667, 0.2429], ["C", 0.8333, 0.5, 0.2429], ["C", 0.0, 0.8333, 0.2429], ["C", 0.0, 0.3333, 0.2429], ["H", 0.1667, 0.6667, 0.2672], ["H", 0.3333, 0.0, 0.2672], ["H", 0.1667, 0.1667, 0.2672], ["H", 0.3333, 0.5, 0.2672], ["H", 0.5, 0.8333, 0.2672], ["H", 0.5, 0.3333, 0.2672], ["H", 0.6667, 0.6667, 0.2672], ["H", 0.8333, 0.0, 0.2672], ["H", 0.6667, 0.1667, 0.2672], ["H", 0.8333, 0.5, 0.2672], ["H", 0.0, 0.8333, 0.2672], ["H", 0.0, 0.3333, 0.2672], ["Zr", 0.6244, 0.8948, 0.8465], ["O", 0.1633, 0.8621, 0.9634], ["Ta", 0.6473, 0.389, 0.917], ["O", 0.8198, 0.0762, 0.8542], ["O", 0.9874, 0.5132, 0.6577], ["O", 0.1437, 0.5298, 0.781], ["Ta", 0.6534, 0.2339, 0.8114], ["O", 0.5377, 0.7243, 0.8185], ["O", 0.8636, 0.7613, 0.8491], ["O", 0.0853, 0.2807, 0.8144], ["O", 0.436, 0.773, 0.7677], ["O", 0.6356, 0.0176, 0.7211], ["O", 0.6764, 0.2232, 0.8555], ["O", 0.9812, 0.2505, 0.9171], ["O", 0.6293, 0.754, 0.8771], ["Ta", 0.9966, 0.7464, 0.824], ["O", 0.9192, 0.7553, 0.7828], ["O", 0.4924, 0.6484, 0.7083], ["O", 0.854, 0.2906, 0.8047], ["O", 0.5193, 0.0179, 0.6598], ["O", 0.6881, 0.5184, 0.7047], ["O", 0.1684, 0.334, 0.9636], ["O", 0.748, 0.9867, 0.777], ["O", 0.6868, 0.8772, 0.962], ["O", 0.3272, 0.3582, 0.7065], ["O", 0.9608, 0.5615, 0.8203], ["O", 0.653, 0.5691, 0.9259], ["Ta", 0.8227, 0.2238, 0.88], ["O", 0.9903, 0.3843, 0.8631], ["O", 0.8714, 0.7035, 0.9646], ["Ta", 0.0453, 0.4304, 0.8221], ["O", 0.1962, 0.5587, 0.9031], ["O", 0.828, 0.7934, 0.7146], ["O", 0.3334, 0.6567, 0.6587], ["O", 0.9334, 0.705, 0.9057], ["O", 0.9969, 0.9866, 0.6592], ["Ta", 0.2589, 0.7347, 0.8787], ["O", 0.6881, 0.341, 0.658], ["O", 0.1774, 0.9008, 0.8101], ["O", 0.3661, 0.9661, 0.7594], ["O", 0.809, 0.1588, 0.6603], ["O", 0.1685, 0.0025, 0.9165], ["O", 0.0999, 0.0612, 0.7751], ["O", 0.6373, 0.5739, 0.7595], ["O", 0.1206, 0.7605, 0.8604], ["O", 0.5648, 0.0126, 0.8112], ["O", 0.6309, 0.1882, 0.7681], ["O", 0.1816, 0.3626, 0.6589], ["Ta", 0.8393, 0.4928, 0.6851], ["O", 0.4176, 0.1839, 0.8064], ["O", 0.8371, 0.1678, 0.9664], ["Zr", 0.9626, 0.1299, 0.783], ["O", 0.3763, 0.2287, 0.7507], ["O", 0.4741, 0.009, 0.9624], ["Ta", 0.3475, 0.0357, 0.9335], ["O", 0.2431, 0.6014, 0.8353], ["Zr", 0.0309, 0.8643, 0.6882], ["Ta", 0.6544, 0.6747, 0.6884], ["O", 0.2833, 0.614, 0.9615], ["Ta", 0.3628, 0.6319, 0.798], ["O", 0.4391, 0.8583, 0.8626], ["Ta", 0.8236, 0.0339, 0.9359], ["Zr", 0.0105, 0.4425, 0.7441], ["Ta", 0.9983, 0.8485, 0.9347], ["O", 0.9851, 0.2515, 0.7487], ["Ta", 0.8277, 0.6478, 0.7481], ["O", 0.3661, 0.4634, 0.7898], ["O", 0.676, 0.8184, 0.6594], ["Ta", 0.1108, 0.4391, 0.9372], ["O", 0.5089, 0.5222, 0.659], ["O", 0.526, 0.1952, 0.7052], ["O", 0.8605, 0.4978, 0.7576], ["O", 0.1721, 0.5226, 0.7136], ["O", 0.3083, 0.8598, 0.9119], ["O", 0.1542, 0.8332, 0.659], ["Zr", 0.4978, 0.3889, 0.7804], ["O", 0.705, 0.054, 0.9083], ["O", 0.9844, 0.0035, 0.9639], ["Ta", 0.5723, 0.9852, 0.7653], ["O", 0.6561, 0.411, 0.8082], ["Ta", 0.3503, 0.196, 0.7048], ["O", 0.8298, 0.3373, 0.7074], ["Ta", 0.6598, 0.1408, 0.6894], ["O", 0.6573, 0.3554, 0.9615], ["O", 0.8625, 0.8962, 0.9141], ["O", 0.832, 0.6659, 0.6585], ["O", 0.3322, 0.1614, 0.9643], ["O", 0.1834, 0.0183, 0.7137], ["O", 0.9726, 0.658, 0.711], ["Ta", 0.7454, 0.676, 0.8875], ["O", 0.4784, 0.2035, 0.9114], ["O", 0.8003, 0.359, 0.909], ["Ta", 0.3022, 0.5098, 0.6882], ["O", 0.6705, 0.4809, 0.8762], ["Ta", 0.2748, 0.0478, 0.7802], ["O", 0.3344, 0.1755, 0.6609], ["O", 0.9949, 0.4833, 0.9624]]}, "structure_after_r2scan": {"lattice_angstrom": [[9.228, 5.328, 0.0], [-9.228, 5.328, 0.0], [0.0, 0.0, 44.062]], "sites_fractional": [["Si", 0.0016, 0.5023, 0.6206], ["Si", 0.1671, 0.8327, 0.6219], ["Si", 0.0007, 0.9988, 0.6223], ["Si", 0.1698, 0.3364, 0.622], ["Si", 0.3352, 0.6655, 0.6218], ["Si", 0.3347, 0.1674, 0.6235], ["Si", 0.5025, 0.5023, 0.6214], ["Si", 0.6703, 0.8322, 0.6221], ["Si", 0.5032, 0.0016, 0.6222], ["Si", 0.6704, 0.3334, 0.6206], ["Si", 0.8351, 0.6671, 0.6203], ["Si", 0.8317, 0.1651, 0.6227], ["C", 0.1697, 0.6677, 0.6076], ["C", 0.3352, 0.0008, 0.6088], ["C", 0.168, 0.1674, 0.6088], ["C", 0.3358, 0.5004, 0.6069], ["C", 0.5027, 0.8339, 0.6088], ["C", 0.5016, 0.3337, 0.6087], ["C", 0.6686, 0.6668, 0.6069], ["C", 0.8348, 0.0004, 0.6083], ["C", 0.6677, 0.1665, 0.607], ["C", 0.8345, 0.5009, 0.6064], ["C", 0.0013, 0.8335, 0.6071], ["C", 0.0002, 0.3328, 0.6086], ["Si", 0.1673, 0.6669, 0.5649], ["Si", 0.3336, 0.0003, 0.5654], ["Si", 0.1669, 0.1667, 0.5655], ["Si", 0.3338, 0.5, 0.5647], ["Si", 0.5005, 0.8334, 0.5653], ["Si", 0.4999, 0.3331, 0.5652], ["Si", 0.6669, 0.6667, 0.5645], ["Si", 0.8335, 0.0, 0.5652], ["Si", 0.6668, 0.1664, 0.5647], ["Si", 0.8334, 0.5002, 0.5642], ["Si", 0.0001, 0.8333, 0.5647], ["Si", 0.9997, 0.3328, 0.5652], ["C", 0.1667, 0.5, 0.5506], ["C", 0.3333, 0.8333, 0.5506], ["C", 0.1667, 1.0, 0.5506], ["C", 0.3333, 0.3333, 0.5506], ["C", 0.5, 0.6667, 0.5506], ["C", 0.5, 0.1667, 0.5506], ["C", 0.6667, 0.5, 0.5506], ["C", 0.8333, 0.8333, 0.5506], ["C", 0.6667, 1.0, 0.5506], ["C", 0.8333, 0.3333, 0.5506], ["C", 0.0, 0.6667, 0.5506], ["C", 0.0, 0.1667, 0.5506], ["Si", 0.1667, 0.5, 0.5077], ["Si", 0.3333, 0.8333, 0.5077], ["Si", 0.1667, 1.0, 0.5077], ["Si", 0.3333, 0.3333, 0.5077], ["Si", 0.5, 0.6667, 0.5077], ["Si", 0.5, 0.1667, 0.5077], ["Si", 0.6667, 0.5, 0.5077], ["Si", 0.8333, 0.8333, 0.5077], ["Si", 0.6667, 1.0, 0.5077], ["Si", 0.8333, 0.3333, 0.5077], ["Si", 0.0, 0.6667, 0.5077], ["Si", 0.0, 0.1667, 0.5077], ["C", 0.1667, 0.6667, 0.4933], ["C", 0.3333, 0.0, 0.4933], ["C", 0.1667, 0.1667, 0.4933], ["C", 0.3333, 0.5, 0.4933], ["C", 0.5, 0.8333, 0.4933], ["C", 0.5, 0.3333, 0.4933], ["C", 0.6667, 0.6667, 0.4933], ["C", 0.8333, 0.0, 0.4933], ["C", 0.6667, 0.1667, 0.4933], ["C", 0.8333, 0.5, 0.4933], ["C", 0.0, 0.8333, 0.4933], ["C", 0.0, 0.3333, 0.4933], ["Si", 0.1667, 0.6667, 0.4505], ["Si", 0.3333, 0.0, 0.4505], ["Si", 0.1667, 0.1667, 0.4505], ["Si", 0.3333, 0.5, 0.4505], ["Si", 0.5, 0.8333, 0.4505], ["Si", 0.5, 0.3333, 0.4505], ["Si", 0.6667, 0.6667, 0.4505], ["Si", 0.8333, 0.0, 0.4505], ["Si", 0.6667, 0.1667, 0.4505], ["Si", 0.8333, 0.5, 0.4505], ["Si", 0.0, 0.8333, 0.4505], ["Si", 0.0, 0.3333, 0.4505], ["C", 1.0, 0.5, 0.4364], ["C", 0.1667, 0.8333, 0.4364], ["C", 0.0, 0.0, 0.4364], ["C", 0.1667, 0.3333, 0.4364], ["C", 0.3333, 0.6667, 0.4364], ["C", 0.3333, 0.1667, 0.4364], ["C", 0.5, 0.5, 0.4364], ["C", 0.6667, 0.8333, 0.4364], ["C", 0.5, 1.0, 0.4364], ["C", 0.6667, 0.3333, 0.4364], ["C", 0.8333, 0.6667, 0.4364], ["C", 0.8333, 0.1667, 0.4364], ["Si", 1.0, 0.5, 0.3934], ["Si", 0.1667, 0.8333, 0.3934], ["Si", 0.0, 0.0, 0.3934], ["Si", 0.1667, 0.3333, 0.3934], ["Si", 0.3333, 0.6667, 0.3934], ["Si", 0.3333, 0.1667, 0.3934], ["Si", 0.5, 0.5, 0.3934], ["Si", 0.6667, 0.8333, 0.3934], ["Si", 0.5, 1.0, 0.3934], ["Si", 0.6667, 0.3333, 0.3934], ["Si", 0.8333, 0.6667, 0.3934], ["Si", 0.8333, 0.1667, 0.3934], ["C", 0.1667, 0.6667, 0.3791], ["C", 0.3333, 0.0, 0.3791], ["C", 0.1667, 0.1667, 0.3791], ["C", 0.3333, 0.5, 0.3791], ["C", 0.5, 0.8333, 0.3791], ["C", 0.5, 0.3333, 0.3791], ["C", 0.6667, 0.6667, 0.3791], ["C", 0.8333, 0.0, 0.3791], ["C", 0.6667, 0.1667, 0.3791], ["C", 0.8333, 0.5, 0.3791], ["C", 0.0, 0.8333, 0.3791], ["C", 0.0, 0.3333, 0.3791], ["H", 0.1667, 0.6667, 0.3548], ["H", 0.3333, 0.0, 0.3548], ["H", 0.1667, 0.1667, 0.3548], ["H", 0.3333, 0.5, 0.3548], ["H", 0.5, 0.8333, 0.3548], ["H", 0.5, 0.3333, 0.3548], ["H", 0.6667, 0.6667, 0.3548], ["H", 0.8333, 0.0, 0.3548], ["H", 0.6667, 0.1667, 0.3548], ["H", 0.8333, 0.5, 0.3548], ["H", 0.0, 0.8333, 0.3548], ["H", 0.0, 0.3333, 0.3548], ["Si", 0.9967, 0.4966, 0.9997], ["Si", 0.1648, 0.8362, 0.0004], ["Si", 0.9961, 0.9997, 0.0009], ["Si", 0.165, 0.3281, 0.0009], ["Si", 0.3227, 0.6576, 0.9969], ["Si", 0.3294, 0.1622, 0.0002], ["Si", 0.4992, 0.4998, 0.0068], ["Si", 0.6663, 0.84, 0.9985], ["Si", 0.4939, 0.9987, 0.9989], ["Si", 0.6657, 0.3346, 0.9977], ["Si", 0.8396, 0.6706, 0.0], ["Si", 0.8309, 0.1659, 0.0022], ["C", 0.163, 0.6659, 0.0131], ["C", 0.3314, 0.999, 0.0153], ["C", 0.165, 0.1644, 0.0146], ["C", 0.3316, 0.4983, 0.0143], ["C", 0.4937, 0.8287, 0.0117], ["C", 0.4984, 0.3322, 0.0137], ["C", 0.6675, 0.6694, 0.0123], ["C", 0.8307, 0.9992, 0.0157], ["C", 0.6626, 0.1669, 0.0135], ["C", 0.8316, 0.4991, 0.0134], ["C", 0.0, 0.8359, 0.0156], ["C", 0.0005, 0.3334, 0.0149], ["Si", 0.1662, 0.667, 0.0564], ["Si", 0.3326, 0.9994, 0.0573], ["Si", 0.1658, 0.1655, 0.0572], ["Si", 0.3327, 0.5, 0.0577], ["Si", 0.4983, 0.8325, 0.0558], ["Si", 0.4997, 0.3324, 0.0575], ["Si", 0.6674, 0.6679, 0.0572], ["Si", 0.8327, 0.9996, 0.0576], ["Si", 0.6656, 0.1668, 0.0566], ["Si", 0.8336, 0.4995, 0.0566], ["Si", 0.0007, 0.834, 0.0575], ["Si", 1.0, 0.3332, 0.0573], ["C", 0.1667, 0.5, 0.0713], ["C", 0.3333, 0.8333, 0.0713], ["C", 0.1667, 1.0, 0.0713], ["C", 0.3333, 0.3333, 0.0713], ["C", 0.5, 0.6667, 0.0713], ["C", 0.5, 0.1667, 0.0713], ["C", 0.6667, 0.5, 0.0713], ["C", 0.8333, 0.8333, 0.0713], ["C", 0.6667, 1.0, 0.0713], ["C", 0.8333, 0.3333, 0.0713], ["C", 0.0, 0.6667, 0.0713], ["C", 0.0, 0.1667, 0.0713], ["Si", 0.1667, 0.5, 0.1143], ["Si", 0.3333, 0.8333, 0.1143], ["Si", 0.1667, 1.0, 0.1143], ["Si", 0.3333, 0.3333, 0.1143], ["Si", 0.5, 0.6667, 0.1143], ["Si", 0.5, 0.1667, 0.1143], ["Si", 0.6667, 0.5, 0.1143], ["Si", 0.8333, 0.8333, 0.1143], ["Si", 0.6667, 1.0, 0.1143], ["Si", 0.8333, 0.3333, 0.1143], ["Si", 0.0, 0.6667, 0.1143], ["Si", 0.0, 0.1667, 0.1143], ["C", 0.1667, 0.6667, 0.1286], ["C", 0.3333, 0.0, 0.1286], ["C", 0.1667, 0.1667, 0.1286], ["C", 0.3333, 0.5, 0.1286], ["C", 0.5, 0.8333, 0.1286], ["C", 0.5, 0.3333, 0.1286], ["C", 0.6667, 0.6667, 0.1286], ["C", 0.8333, 0.0, 0.1286], ["C", 0.6667, 0.1667, 0.1286], ["C", 0.8333, 0.5, 0.1286], ["C", 0.0, 0.8333, 0.1286], ["C", 0.0, 0.3333, 0.1286], ["Si", 0.1667, 0.6667, 0.1714], ["Si", 0.3333, 0.0, 0.1714], ["Si", 0.1667, 0.1667, 0.1714], ["Si", 0.3333, 0.5, 0.1714], ["Si", 0.5, 0.8333, 0.1714], ["Si", 0.5, 0.3333, 0.1714], ["Si", 0.6667, 0.6667, 0.1714], ["Si", 0.8333, 0.0, 0.1714], ["Si", 0.6667, 0.1667, 0.1714], ["Si", 0.8333, 0.5, 0.1714], ["Si", 0.0, 0.8333, 0.1714], ["Si", 0.0, 0.3333, 0.1714], ["C", 1.0, 0.5, 0.1856], ["C", 0.1667, 0.8333, 0.1856], ["C", 0.0, 0.0, 0.1856], ["C", 0.1667, 0.3333, 0.1856], ["C", 0.3333, 0.6667, 0.1856], ["C", 0.3333, 0.1667, 0.1856], ["C", 0.5, 0.5, 0.1856], ["C", 0.6667, 0.8333, 0.1856], ["C", 0.5, 1.0, 0.1856], ["C", 0.6667, 0.3333, 0.1856], ["C", 0.8333, 0.6667, 0.1856], ["C", 0.8333, 0.1667, 0.1856], ["Si", 1.0, 0.5, 0.2286], ["Si", 0.1667, 0.8333, 0.2286], ["Si", 0.0, 0.0, 0.2286], ["Si", 0.1667, 0.3333, 0.2286], ["Si", 0.3333, 0.6667, 0.2286], ["Si", 0.3333, 0.1667, 0.2286], ["Si", 0.5, 0.5, 0.2286], ["Si", 0.6667, 0.8333, 0.2286], ["Si", 0.5, 1.0, 0.2286], ["Si", 0.6667, 0.3333, 0.2286], ["Si", 0.8333, 0.6667, 0.2286], ["Si", 0.8333, 0.1667, 0.2286], ["C", 0.1667, 0.6667, 0.2429], ["C", 0.3333, 0.0, 0.2429], ["C", 0.1667, 0.1667, 0.2429], ["C", 0.3333, 0.5, 0.2429], ["C", 0.5, 0.8333, 0.2429], ["C", 0.5, 0.3333, 0.2429], ["C", 0.6667, 0.6667, 0.2429], ["C", 0.8333, 0.0, 0.2429], ["C", 0.6667, 0.1667, 0.2429], ["C", 0.8333, 0.5, 0.2429], ["C", 0.0, 0.8333, 0.2429], ["C", 0.0, 0.3333, 0.2429], ["H", 0.1667, 0.6667, 0.2672], ["H", 0.3333, 0.0, 0.2672], ["H", 0.1667, 0.1667, 0.2672], ["H", 0.3333, 0.5, 0.2672], ["H", 0.5, 0.8333, 0.2672], ["H", 0.5, 0.3333, 0.2672], ["H", 0.6667, 0.6667, 0.2672], ["H", 0.8333, 0.0, 0.2672], ["H", 0.6667, 0.1667, 0.2672], ["H", 0.8333, 0.5, 0.2672], ["H", 0.0, 0.8333, 0.2672], ["H", 0.0, 0.3333, 0.2672], ["Zr", 0.6314, 0.8825, 0.8472], ["O", 0.1637, 0.8544, 0.9632], ["Ta", 0.6504, 0.3714, 0.9166], ["O", 0.8317, 0.0614, 0.8541], ["O", 0.9891, 0.5109, 0.6574], ["O", 0.1568, 0.5124, 0.7804], ["Ta", 0.6673, 0.2179, 0.8099], ["O", 0.5504, 0.7169, 0.8183], ["O", 0.8684, 0.7404, 0.8487], ["O", 0.0946, 0.2641, 0.8136], ["O", 0.4461, 0.7572, 0.767], ["O", 0.6379, 0.0038, 0.7195], ["O", 0.6884, 0.2056, 0.8543], ["O", 0.9831, 0.2379, 0.9172], ["O", 0.6327, 0.7356, 0.8767], ["Ta", 0.0029, 0.7294, 0.823], ["O", 0.9209, 0.7417, 0.7828], ["O", 0.4955, 0.6435, 0.7082], ["O", 0.8681, 0.2783, 0.8021], ["O", 0.5205, 0.0144, 0.6594], ["O", 0.6902, 0.5123, 0.7043], ["O", 0.1696, 0.3267, 0.9637], ["O", 0.7593, 0.9714, 0.7738], ["O", 0.6853, 0.8684, 0.9619], ["O", 0.332, 0.3523, 0.7065], ["O", 0.973, 0.5476, 0.8183], ["O", 0.6564, 0.5524, 0.9249], ["Ta", 0.8347, 0.2103, 0.8794], ["O", 0.0005, 0.3692, 0.8621], ["O", 0.8688, 0.6957, 0.9643], ["Ta", 0.0584, 0.4155, 0.8212], ["O", 0.1993, 0.5456, 0.9031], ["O", 0.8281, 0.786, 0.7149], ["O", 0.3341, 0.6519, 0.6588], ["O", 0.9383, 0.6946, 0.906], ["O", 0.998, 0.9837, 0.6592], ["Ta", 0.2647, 0.7229, 0.8789], ["O", 0.6907, 0.3375, 0.6578], ["O", 0.1839, 0.8805, 0.8083], ["O", 0.377, 0.9526, 0.758], ["O", 0.8111, 0.1543, 0.6597], ["O", 0.1686, 0.9933, 0.9161], ["O", 0.1096, 0.045, 0.7741], ["O", 0.6405, 0.5563, 0.7594], ["O", 0.1268, 0.7451, 0.8598], ["O", 0.58, 0.9966, 0.81], ["O", 0.6419, 0.1718, 0.767], ["O", 0.1842, 0.3577, 0.6588], ["Ta", 0.8423, 0.4861, 0.6852], ["O", 0.4285, 0.1643, 0.8056], ["O", 0.8334, 0.1602, 0.9658], ["Zr", 0.973, 0.1136, 0.7816], ["O", 0.3818, 0.2164, 0.7507], ["O", 0.4732, 0.999, 0.9624], ["Ta", 0.346, 0.0246, 0.9335], ["O", 0.2526, 0.5863, 0.835], ["Zr", 0.0323, 0.8605, 0.6875], ["Ta", 0.6579, 0.6709, 0.688], ["O", 0.2821, 0.6069, 0.9617], ["Ta", 0.3745, 0.6189, 0.7981], ["O", 0.4431, 0.8454, 0.8623], ["Ta", 0.8254, 0.0243, 0.9361], ["Zr", 0.0158, 0.4251, 0.7441], ["Ta", 0.9984, 0.8394, 0.9346], ["O", 0.9978, 0.2365, 0.7473], ["Ta", 0.8315, 0.6382, 0.7475], ["O", 0.3789, 0.4502, 0.7918], ["O", 0.6783, 0.8149, 0.6593], ["Ta", 0.1142, 0.434, 0.938], ["O", 0.5086, 0.5184, 0.6589], ["O", 0.5312, 0.1898, 0.7048], ["O", 0.8705, 0.4911, 0.7559], ["O", 0.1726, 0.5115, 0.7132], ["O", 0.3093, 0.849, 0.9118], ["O", 0.1549, 0.8301, 0.6586], ["Zr", 0.5063, 0.3726, 0.7809], ["O", 0.7088, 0.0371, 0.907], ["O", 0.9858, 0.9979, 0.9636], ["Ta", 0.5827, 0.9673, 0.7637], ["O", 0.6679, 0.3938, 0.8076], ["Ta", 0.3545, 0.1896, 0.7045], ["O", 0.8336, 0.3285, 0.7069], ["Ta", 0.663, 0.1334, 0.6888], ["O", 0.6585, 0.3433, 0.9612], ["O", 0.8628, 0.8846, 0.9142], ["O", 0.8318, 0.6618, 0.6585], ["O", 0.3329, 0.1544, 0.9638], ["O", 0.1886, 0.0112, 0.7131], ["O", 0.9741, 0.6551, 0.7101], ["Ta", 0.7493, 0.658, 0.8867], ["O", 0.4798, 0.1874, 0.9106], ["O", 0.8036, 0.3427, 0.9082], ["Ta", 0.3069, 0.5044, 0.6878], ["O", 0.6745, 0.463, 0.8755], ["Ta", 0.2854, 0.0316, 0.7793], ["O", 0.3377, 0.1718, 0.6608], ["O", 0.9944, 0.477, 0.962]]}, "definitions": "The barrier for holes is the channel's valence edge less the insulator's, and that for electrons is the insulator's conduction edge less the channel's. By our own rule, the glass's valence edge passes over one filled level for every 20 anions, which in oxides usually puts it 0.2 to 0.7 eV under the highest, and with nitrogen can put it further. Its conduction edge passes over up to as many empty levels that are spread over fewer than ten atoms.", "run_times": ["r²SCAN and HSE06 on the channel's crystal (8 atoms): 8 s on 16 vCPUs (Intel Xeon).", "melt, quench and vibrations of the glass with PET-MAD, 6 runs (102 atoms): 1,715 to 2,335 s each on 4 vCPUs (AMD EPYC).", "r²SCAN relaxation of the glass in the DFT code, 6 runs (102 atoms): 155 to 706 s each on 16 vCPUs (AMD EPYC, Intel Xeon).", "levels of the glass in the DFT code, once with HSE06 and twice with dielectric-dependent PBE0, 6 runs (102 atoms): 249 to 494 s each on 16 vCPUs (AMD EPYC, Intel Xeon).", "melt and quench of the insulator on the channel with PET-MAD, 10 runs (265 atoms): 671 to 2,036 s each on 16 vCPUs (AMD EPYC, Intel Xeon).", "r²SCAN relaxation of the stack in the DFT code, 10 runs (361 atoms): 168 to 348 s each on 16 vCPUs (AMD EPYC, Intel Xeon)."]}